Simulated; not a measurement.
{"fragment": "Co(iPr-dad)2", "formula": "CoC16H32N4", "covered_by": "Cl*, 8 in the cell, or 5.1 a nm²", "abbreviations": {"iPr-dad": "1,4-diisopropyl-1,4-diazabutadiene, C8H16N2"}, "face": "CoSi(100)", "about": "Part of a network of reactions for the thermal atomic layer deposition of CoSi on itself. The slab was cut from the crystal at rev-vdW-DF2's lattice (a = 4.419 Å), and is 7.5 Å thick, with its lowest 50% of atoms held and Co and Si outermost. In rev-vdW-DF2 it had the lowest surface energy, by only 1 to 3%, of 29 endings of 6 low-index faces that aren't polar, each in its smallest cell, at chemical potentials midway between those of the film's equilibria with its two neighbouring solids. In rev-vdW-DF2's tests of this slab with Cl, CO and an adatom, a finer k-mesh than the energies' moved an energy of adsorption by up to 0.008 eV (0.5%), a wider cell (where the site was the same) by 0.005 eV (0.3%), and more held layers by 0.01 eV (0.7%), where the percentages are of those energies' mean size. The clean slab has no moment in rev-vdW-DF2, but r²SCAN+rVV10 has a magnetic state that is 20 meV an atom lower, which isn't used.", "method": "Plane-wave PAW DFT in our DFT code. rev-vdW-DF2 made the structures and vibrations, from starts that learned potentials proposed, and r²SCAN+rVV10, optB88-vdW and RPBE are single points on those structures. optB88-vdW is close kin to rev-vdW-DF2, so their agreement shows little. RPBE has no dispersion, so it binds large fragments too weakly, to the slab and to each other. A star marks what is adsorbed. Energies are electronic, with no zero-point energy unless they say so. PET-MAD ran with D3 dispersion. The slab is Co64Si64, with its lowest 64 atoms held, in a cell of 1.56 nm² by 32.5 Å, with a dipole correction. Its k-mesh is 2×2 shifted for structures and 2×2 shifted for energies, which are extrapolated from a Gaussian smearing of 0.2 eV. Each energy had a search for lower electronic states. rev-vdW-DF2's also tested for a magnet, and the other methods have spin only where it found one. In a bond or a structure the slab's atoms are marked (s) and the layer's (l), and z is from the slab's highest atom under the layer alone. Atoms count as bonded within 1.22 times the sum of their covalent radii plus 0.1 Å, and hollows of different stacking aren't told apart. Wavenumbers are with the slab held still, so by the reduced mass the stretch of a bond to one of its atoms is too low, by up to about half where that atom is much the lighter. The layer is held still too, so the stretch of a heavy atom's bond to one of its light atoms can be several times too low. The layer's copies are spectators, and whatever the equation names is added to them. Every structure has that same count, which stay whole on the slab but are arranged anew, and its energy is taken against the layer alone, as its own search arranged it, which needn't be the lowest way. What is added can squeeze the spectators into the rest of a small cell, which can cost more than on a wide face at this coverage. Only a metal atom that is added, bare or in a complex, may bond to spectators, and not if one of its ligands is their like. Any other bond to one counts as another species, and so as another step. Whether such a layer would form, or last at a process's temperature, isn't tested here.", "the_layer_alone_in_rev-vdW-DF2": {"copies_by_their_bonds": {"Cl to 1 Co and 1 Si": 8}}, "known_errors": ["Against 9 binding energies of H, O and small molecules on Ru, Rh and Ir, derived from measurements, the mean absolute error was 0.33 eV (29% of the mean size) in rev-vdW-DF2, 0.49 (43%) in r²SCAN+rVV10, 0.33 (29%) in optB88-vdW and 0.29 (25%) in RPBE. In rev-vdW-DF2, all of them were too strong. RPBE's error is mostly that of NH₃ and two alkanes, which it binds too weakly or not at all. In rev-vdW-DF2, 7 differences between them of over 0.2 eV (0.61 on average) were 25% off, and 100% had the right sign. So rev-vdW-DF2 missed our pass mark (0.2 eV and 25%, with differences under 50% off and 85% right in sign). Trends between faces are barely tested. No measured case had a halogen, a precursor or a large ligand, or was on Mo or a compound.", "In all 26 whole reactions that were checked against tabulated enthalpies (of metal halides, carbonyls and RuO₄), all four methods put the way from the gaseous precursor to the film too far uphill, by a mean 1.6 to 1.9 eV a molecule (47% to 57% of the mean size). Their spread doesn't show this error, and how it's shared among the steps is unknown.", "That check is of clean faces. Among spectators only two values were checked, water's binding among O on Ru and CO's barrier to burning among O on Rh (with 0.44 of a layer, against the measured 0.5), and the mean absolute error was 0.18 eV (20% of the mean size) in rev-vdW-DF2, 0.33 (37%) in r²SCAN+rVV10, 0.18 (21%) in optB88-vdW and 0.27 (30%) in RPBE. These are too few for a pass.", "A lower arrangement may exist. A fragment that is no step's reactant has seldom had such a start.", "Of 161 random states and tops on covered faces, a search twice as long from another seed found one lower by over 0.1 eV for 29 (18%), by 1.12 eV at most, and only a higher one for 25. It found one for 1 of the 2 that had none.", "In 14 random cases with no spin in the narrower cells, VASP's r²SCAN+rVV10 gave the saddles' heights over their two ends within 0.008 eV of this program's on average (1.0% of their mean size), and 0.04 eV at worst."], "search": "The learned potential PET-MAD relaxed 56 starts, and then 48 changes to the lowest. The starts brought the free molecule down onto the layer or into a hole in it, or took its poses from the clean face, so a lower form may lie behind a barrier. Another learned potential relaxed the lowest again. DFT relaxed 5 of the proposed structures.", "reaction": "Co(iPr-dad)2(g) → Co(iPr-dad)2*", "its_energy_eV": {"covered": {"rev-vdW-DF2": -1.9, "r²SCAN+rVV10": -1.7, "optB88-vdW": -2.28, "RPBE": 0.54, "range": "2.82 eV, 176% of their mean size (0.58 eV without RPBE)", "signs": "differ, but only by RPBE's"}, "clean": {"rev-vdW-DF2": -2.17, "r²SCAN+rVV10": -2.12, "optB88-vdW": -2.29, "RPBE": 0.75}}, "rise_from_the_clean_face_eV": {"rev-vdW-DF2": 0.26, "r²SCAN+rVV10": 0.42, "optB88-vdW": 0.01, "RPBE": -0.21, "range": "0.63 eV, 280% of their mean size (0.41 eV without RPBE)", "signs": "differ, but only by RPBE's"}, "in_rev-vdW-DF2": {"bonded": "no bond to the slab; Co to a spectator's Cl", "bonded_on_the_clean_face": "H to 1 Co; N to 1 Si; C to 1 Co", "bonds_to_the_slab_Å": "none, and the nearest contact is 2.35 Å", "own_bonds_Å": {"C2–C6": 1.53, "C6–C8": 1.53, "Co1–N12": 1.9, "C6–N12": 1.48, "N12–C13": 1.33, "C13–C15": 1.4, "Co1–N17": 1.89, "C15–N17": 1.33, "N17–C18": 1.48, "C18–C20": 1.53, "C18–C24": 1.53, "C28–C32": 1.53, "C32–C34": 1.52, "Co1–N38": 1.94, "C32–N38": 1.48, "N38–C39": 1.31, "C39–C41": 1.43, "Co1–N43": 1.89, "C41–N43": 1.3, "N43–C44": 1.48, "C44–C46": 1.53, "C44–C50": 1.52}, "bader_charge_e": 0.93, "bader_charges_e": {"Co1": 1.07, "C2": 0.02, "C6": 0.33, "C8": 0.02, "N12": -1.05, "C13": 0.5, "C15": 0.47, "N17": -1.03, "C18": 0.34, "C20": 0.02, "C24": 0.03, "C28": 0.03, "C32": 0.33, "C34": 0.01, "N38": -1.06, "C39": 0.56, "C41": 0.55, "N43": -1.06, "C44": 0.31, "C46": 0.01, "C50": 0.02}, "work_function_eV": {"the_layer_alone": 5.61, "with_it": 3.68}, "moment_of_the_cell_μB": 0.48, "wavenumbers_cm-1": "43 53 59 63 71 78 82 86 93 100 108 111 120 126 132 154 159 170 177 196 208 216 221 235 240 245 255 261 270 276 283 302 317 325 327 367 389 390 402 407 423 450 464 488 506 518 527 573 583 588 616 673 693 760 822 825 830 851 856 862 900 903 905 906 914 919 924 928 930 934 938 989 1017 1060 1066 1090 1098 1098 1109 1112 1119 1122 1141 1147 1153 1156 1160 1226 1237 1257 1264 1275 1280 1302 1304 1305 1335 1344 1346 1347 1354 1364 1365 1367 1372 1374 1395 1420 1426 1428 1433 1434 1436 1437 1438 1440 1444 1447 1449 1451 1453 1457 1463 1476 1479 1497 1559 2738 2942 2942 2943 2944 2946 2949 2950 2958 2964 2992 3005 3006 3009 3009 3017 3017 3020 3023 3023 3030 3035 3039 3039 3041 3042 3047 3057 3066 3081 3096 3103", "to_the_nearest_spectators_Å": ["Co1–Cl(l) 2.38", "H42–Cl(l) 2.34", "H52–Cl(l) 2.55"], "structure_Å": "Co1 0.00 0.00 4.51; C2 -0.41 4.00 5.22; H3 -0.38 4.94 4.64; H4 -0.14 4.23 6.26; H5 -1.45 3.64 5.20; C6 0.56 3.00 4.59; H7 0.26 2.82 3.55; C8 2.00 3.51 4.62; H9 2.32 3.76 5.64; H10 2.09 4.42 4.00; H11 2.69 2.75 4.21; N12 0.48 1.68 5.26; C13 0.85 1.61 6.53; H14 1.16 2.49 7.09; C15 0.81 0.33 7.09; H16 1.01 0.12 8.14; N17 0.49 -0.63 6.22; C18 0.25 -2.00 6.74; H19 0.39 -2.67 5.88; C20 1.25 -2.42 7.82; H21 2.28 -2.21 7.51; H22 1.15 -3.50 7.99; H23 1.06 -1.92 8.78; C24 -1.20 -2.16 7.21; H25 -1.37 -3.20 7.54; H26 -1.41 -1.49 8.05; H27 -1.90 -1.94 6.40; C28 -2.76 1.01 6.43; H29 -3.18 0.08 6.85; H30 -1.72 1.10 6.76; H31 -3.33 1.86 6.83; C32 -2.87 1.00 4.91; H33 -2.50 1.97 4.53; C34 -4.32 0.83 4.48; H35 -4.44 0.85 3.38; H36 -4.76 -0.10 4.87; H37 -4.90 1.67 4.88; N38 -1.93 0.00 4.35; C39 -2.36 -1.01 3.64; H40 -3.41 -1.15 3.35; C41 -1.35 -1.96 3.27; H42 -1.57 -2.83 2.65; N43 -0.15 -1.71 3.73; C44 0.99 -2.57 3.35; H45 1.09 -2.43 2.24; C46 0.70 -4.06 3.58; H47 1.56 -4.65 3.23; H48 -0.18 -4.41 3.03; H49 0.55 -4.27 4.65; C50 2.30 -2.10 3.97; H51 2.35 -2.33 5.05; H52 3.13 -2.62 3.48; H53 2.44 -1.02 3.83; Cl(l) 0.67 0.60 2.31; Cl(l) -2.72 -4.73 1.91; Cl(l) 3.86 -4.50 1.92"}, "notes": ["Co(iPr-dad)2* is bound differently on the clean face (H to 1 Co; N to 1 Si; C to 1 Co), so the two faces' values are of unlike states."], "doubts": ["Some of these results are doubtful; see the notes after them."], "notes_on_the_results": {"doubts": ["Co(iPr-dad)2* has a moment, but r²SCAN+rVV10 would make the whole slab a magnet. So that method ran without spin, and its energy includes rev-vdW-DF2's change with spin, of -0.04 eV.", "Co(iPr-dad)2* on the clean face has a moment, but r²SCAN+rVV10 would make the whole slab a magnet. So that method ran without spin, and its energy includes rev-vdW-DF2's change with spin, of -0.00 eV."]}, "run_times": ["a search for a fragment's layers with the learned potential PET-MAD (152 atoms): 6,152 s on 16 vCPUs (AMD EPYC).", "anneals by molecular dynamics, and relaxations with a learned potential, and not DFT (136 atoms): 141 s on one shared H100.", "relaxations with a learned potential, and not DFT, 2 runs (136 to 189 atoms): 2 s each on one shared H100.", "rev-vdW-DF2 relaxation of a slab in our DFT code, 9 runs (136 to 189 atoms): 113 to 1,937 s each on 16 vCPUs (AMD EPYC, Intel Xeon).", "rev-vdW-DF2 single point on a slab in our DFT code, with a search for lower electronic states, 5 runs (136 to 189 atoms): 55 to 4,014 s each on 16 vCPUs (AMD EPYC, Intel Xeon).", "a search for a fragment's poses with the learned potential PET-MAD (181 atoms): 3,180 s on 16 vCPUs (Intel Xeon).", "a search for a fragment's poses among spectators with the learned potential PET-MAD (189 atoms): 1,384 s on 16 vCPUs (Intel Xeon).", "r²SCAN+rVV10 single point on a slab in our DFT code, with a search for lower electronic states, 2 runs (136 to 189 atoms): 483 to 757 s each on 16 vCPUs (AMD EPYC, Intel Xeon).", "optB88-vdW single point on a slab in our DFT code, with a search for lower electronic states, 2 runs (136 to 189 atoms): 55 to 1,220 s each on 16 vCPUs (AMD EPYC).", "RPBE single point on a slab in our DFT code, with a search for lower electronic states, 2 runs (136 to 189 atoms): 44 to 1,289 s each on 16 vCPUs (AMD EPYC).", "rev-vdW-DF2 force constants of an adsorbate by finite differences in our DFT code, 9 runs (189 atoms): 1,960 to 9,402 s each on 16 vCPUs (AMD EPYC, Intel Xeon)."]}